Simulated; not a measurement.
{"material": "amorphous Sc₀.₆Ti₀.₄O₁.₇ on Ge", "family": "amorphous insulators on silicon, germanium and other cubic channels", "design": {"channel": "Ge", "host": "Sc", "guest": "Ti", "share": 0.4, "nitrogen": 0}, "what": "one periodic stack of partly crystallised Sc₀.₆Ti₀.₄O₁.₇ and Ge(001), with two interfaces", "formula": "Sc28Ti19Ge88O96", "method": "A stack is periodic, with two abrupt interfaces on Ge(001), and has no native oxide, interlayer, hydrogen or fixed charge. The insulator has just enough extra anions to take the electrons of the faces' cut bonds. The insulator was melted and quenched between the faces by the learned potential PET-MAD, with every mass set to 25 u, under restraints that keep the channel whole, its back bonds free of anions, the anions apart and the film unpolarised. Then r²SCAN relaxed it for up to about eight steps at one k-point, with the channel's inner planes held, and lined up the two sides by the potentials at their atoms. The insulator's edges are medians over 6 cells of the glass alone, which PET-MAD quenched and r²SCAN relaxed. They are from PBE0 with 1/ε∞ of exact exchange, in one snapshot of PET-MAD's zero-point and 300 K vibrations. The channel's edges are HSE06's at r²SCAN's lattice, with the valence edge raised as spin–orbit coupling raises r²SCAN's. The code is our DFT code, but for the channel's lattice and spin–orbit shift and the glass's ε∞, which are VASP's.", "check_against_measurements": {"summary": "This method failed its check, against internal photoemission from one group on 12 channels and photoemission from seven groups on silicon. Between channels, a change in the insulator's conduction edge over the channel's valence edge was 0.68 eV off (root mean square), where 0.5 was allowed and predicting no change gives 0.70. A change of insulator was 0.69 eV off for electrons, against 0.64, and 0.87 for holes, against 0.92. Without silica, both were about twice as far off as predicting no change. Against internal photoemission, the conduction edges of insulators other than silica lay 0.5 eV too low on silicon, on average, and 0.5 eV too high on germanium. Barriers for holes were 0.7 eV too high on average, and Al₂O₃'s and HfO₂'s on silicon 0.9 to 2.3 eV too high. Nine of the alloy channels weren't compared, SiGe among them. The channel's gap, which the barrier for electrons subtracts, is unchecked, as are the density, the permittivity and the bonds.", "properties": {}}, "caveats": ["The potential feels no long-range field, and it sets where the ions near the interface end up, and so the interface's dipole. Melting eight pairs again in r²SCAN moved their mean barriers by up to 0.7 eV, and the standard errors leave that out.", "A stack has a gap if r²SCAN gives it over 0.3 eV at its one k-point. The others are averaged in, and the mean is unsound if they are the majority.", "By our own rule, a cell is partly crystallised if its cations' strongest Bragg peak is over half a perfect crystal's. Glassy ones have 0.15 to 0.4 of it, and some lie between.", "The hybrid's gaps of these glasses can miss those of real films by about 2 eV either way. Silica's is 9.9 eV against a measured 8.9 (Afanas'ev and Stesmans, 2000)."], "this_stack": {"electron_barrier_ev": 1.49, "hole_barrier_ev": 3.125, "r2scan_gap_at_one_k_point_ev": 0.662}, "mean_of_all_stacks": {"electron_barrier_ev": 1.758, "hole_barrier_ev": 2.856, "percent_with_a_gap": 90.0}, "partly_crystallised": true, "strongest_bragg_peak_of_the_cations": 0.507, "mean_atom_of_the_channel_faces": {"bonds_to_insulator_anions": 2.125, "bonds_to_insulator_cations": 0.062, "bonds_along_the_face": 0.0, "share_with_under_four_bonds": 0.0}, "largest_force_left_ev_angstrom": 0.109, "quench_ps": 14.1, "structure_from_learned_potential": {"lattice_angstrom": [[11.361, 0.0, 0.0], [0.0, 11.361, 0.0], [0.0, 0.0, 31.411]], "sites_fractional": [["Ge", 0.0384, 0.9683, 0.4696], ["Ge", 0.2213, 0.2152, 0.4538], ["Ge", 0.9846, 0.4848, 0.4534], ["Ge", 0.258, 0.7597, 0.435], ["Ge", 0.4578, 0.9671, 0.4562], ["Ge", 0.7705, 0.2733, 0.4588], ["Ge", 0.5237, 0.5052, 0.4633], ["Ge", 0.7321, 0.7193, 0.4505], ["Ge", 0.1165, 0.3622, 0.4085], ["Ge", 0.3699, 0.1191, 0.4084], ["Ge", 0.1126, 0.882, 0.4011], ["Ge", 0.39, 0.6112, 0.4083], ["Ge", 0.6255, 0.3708, 0.411], ["Ge", 0.889, 0.1167, 0.4175], ["Ge", 0.6212, 0.874, 0.412], ["Ge", 0.8731, 0.616, 0.4048], ["Ge", 0.9894, 0.2432, 0.3629], ["Ge", 0.2482, 0.0025, 0.3603], ["Ge", 0.9931, 0.7462, 0.3608], ["Ge", 0.2494, 0.4935, 0.365], ["Ge", 0.4986, 0.2488, 0.3647], ["Ge", 0.7526, 0.0056, 0.3674], ["Ge", 0.5035, 0.7483, 0.363], ["Ge", 0.744, 0.4939, 0.3617], ["Ge", 0.125, 0.125, 0.3165], ["Ge", 0.375, 0.375, 0.3165], ["Ge", 0.125, 0.625, 0.3165], ["Ge", 0.375, 0.875, 0.3165], ["Ge", 0.625, 0.125, 0.3165], ["Ge", 0.875, 0.375, 0.3165], ["Ge", 0.625, 0.625, 0.3165], ["Ge", 0.875, 0.875, 0.3165], ["Ge", 0.0, 0.0, 0.2713], ["Ge", 0.25, 0.25, 0.2713], ["Ge", 0.0, 0.5, 0.2713], ["Ge", 0.25, 0.75, 0.2713], ["Ge", 0.5, 0.0, 0.2713], ["Ge", 0.75, 0.25, 0.2713], ["Ge", 0.5, 0.5, 0.2713], ["Ge", 0.75, 0.75, 0.2713], ["Ge", 0.125, 0.375, 0.2261], ["Ge", 0.375, 0.125, 0.2261], ["Ge", 0.125, 0.875, 0.2261], ["Ge", 0.375, 0.625, 0.2261], ["Ge", 0.625, 0.375, 0.2261], ["Ge", 0.875, 0.125, 0.2261], ["Ge", 0.625, 0.875, 0.2261], ["Ge", 0.875, 0.625, 0.2261], ["Ge", 0.0, 0.25, 0.1808], ["Ge", 0.25, 0.0, 0.1808], ["Ge", 0.0, 0.75, 0.1808], ["Ge", 0.25, 0.5, 0.1808], ["Ge", 0.5, 0.25, 0.1808], ["Ge", 0.75, 0.0, 0.1808], ["Ge", 0.5, 0.75, 0.1808], ["Ge", 0.75, 0.5, 0.1808], ["Ge", 0.125, 0.125, 0.1356], ["Ge", 0.375, 0.375, 0.1356], ["Ge", 0.125, 0.625, 0.1356], ["Ge", 0.375, 0.875, 0.1356], ["Ge", 0.625, 0.125, 0.1356], ["Ge", 0.875, 0.375, 0.1356], ["Ge", 0.625, 0.625, 0.1356], ["Ge", 0.875, 0.875, 0.1356], ["Ge", 0.0008, 0.9984, 0.0911], ["Ge", 0.2469, 0.2541, 0.0871], ["Ge", 0.0001, 0.5016, 0.0869], ["Ge", 0.2522, 0.75, 0.0901], ["Ge", 0.4982, 0.0007, 0.0869], ["Ge", 0.7483, 0.2537, 0.0897], ["Ge", 0.5069, 0.4941, 0.0911], ["Ge", 0.7512, 0.757, 0.0895], ["Ge", 0.1228, 0.3781, 0.0374], ["Ge", 0.3767, 0.1327, 0.0406], ["Ge", 0.1259, 0.8756, 0.0464], ["Ge", 0.3872, 0.6255, 0.0496], ["Ge", 0.6289, 0.377, 0.0418], ["Ge", 0.8783, 0.1284, 0.0485], ["Ge", 0.6294, 0.8784, 0.0412], ["Ge", 0.8833, 0.6428, 0.044], ["Ge", 0.9967, 0.2334, 0.9944], ["Ge", 0.2209, 0.022, 0.0013], ["Ge", 0.0204, 0.7543, 0.9942], ["Ge", 0.2869, 0.4887, 0.0028], ["Ge", 0.5047, 0.2535, 0.9923], ["Ge", 0.7442, 0.0274, 0.9993], ["Ge", 0.5242, 0.7253, 0.0009], ["Ge", 0.7418, 0.5328, 0.0026], ["Sc", 0.9366, 0.7802, 0.8894], ["O", 0.6315, 0.6177, 0.4755], ["O", 0.2824, 0.6665, 0.7173], ["O", 0.0233, 0.2109, 0.6352], ["O", 0.3376, 0.8636, 0.4696], ["Ti", 0.2063, 0.6379, 0.9154], ["O", 0.744, 0.3131, 0.6066], ["O", 0.3593, 0.0015, 0.5833], ["O", 0.4418, 0.5028, 0.7017], ["O", 0.6711, 0.9401, 0.5342], ["O", 0.3512, 0.31, 0.661], ["Sc", 0.3993, 0.9536, 0.805], ["Sc", 0.4431, 0.6764, 0.6824], ["O", 0.6009, 0.6234, 0.8069], ["O", 0.5251, 0.931, 0.7496], ["O", 0.0108, 0.5526, 0.5044], ["O", 0.48, 0.1204, 0.6761], ["O", 0.1916, 0.3423, 0.9345], ["Sc", 0.2291, 0.7487, 0.7754], ["O", 0.1243, 0.0216, 0.572], ["Ti", 0.7806, 0.5808, 0.812], ["O", 0.7519, 0.4964, 0.7273], ["O", 0.0889, 0.1434, 0.8901], ["O", 0.2455, 0.5844, 0.7979], ["O", 0.302, 0.7509, 0.8917], ["O", 0.4888, 0.4542, 0.5161], ["O", 0.9123, 0.23, 0.9463], ["Sc", 0.9829, 0.0328, 0.9284], ["O", 0.5906, 0.6827, 0.7233], ["O", 0.4749, 0.8095, 0.5785], ["Sc", 0.376, 0.6403, 0.5816], ["Ti", 0.8217, 0.8888, 0.5383], ["O", 0.2834, 0.3085, 0.491], ["O", 0.9443, 0.6447, 0.721], ["Ti", 0.3312, 0.8666, 0.6152], ["O", 0.3049, 0.02, 0.7274], ["O", 0.9538, 0.9305, 0.7637], ["O", 0.028, 0.9265, 0.8782], ["O", 0.9275, 0.5178, 0.7953], ["O", 0.3904, 0.3741, 0.9862], ["O", 0.7285, 0.3561, 0.8951], ["Sc", 0.3651, 0.3963, 0.9186], ["O", 0.5169, 0.9672, 0.9134], ["O", 0.0077, 0.7084, 0.5586], ["O", 0.6301, 0.6253, 0.979], ["Ti", 0.9629, 0.7742, 0.7629], ["Sc", 0.3976, 0.5974, 0.8347], ["O", 0.9424, 0.4059, 0.6804], ["Sc", 0.7698, 0.4088, 0.6621], ["O", 0.8052, 0.2149, 0.6799], ["O", 0.1567, 0.0827, 0.4818], ["O", 0.1683, 0.6632, 0.465], ["Sc", 0.4617, 0.1343, 0.878], ["O", 0.7623, 0.7422, 0.5748], ["Sc", 0.3233, 0.3952, 0.5429], ["O", 0.3106, 0.5499, 0.9514], ["O", 0.6666, 0.1066, 0.8774], ["Sc", 0.1148, 0.9984, 0.7503], ["O", 0.0476, 0.7211, 0.644], ["O", 0.2656, 0.9589, 0.9526], ["Ti", 0.6534, 0.9455, 0.8791], ["O", 0.8401, 0.489, 0.9629], ["Sc", 0.1578, 0.0161, 0.85], ["O", 0.3322, 0.9874, 0.8697], ["Ti", 0.6115, 0.4007, 0.8568], ["O", 0.241, 0.8002, 0.5655], ["O", 0.8181, 0.6006, 0.8664], ["Sc", 0.2496, 0.9613, 0.5281], ["O", 0.7915, 0.7277, 0.7754], ["O", 0.802, 0.0267, 0.9453], ["O", 0.056, 0.7209, 0.8041], ["O", 0.2495, 0.5699, 0.5401], ["O", 0.5706, 0.071, 0.5997], ["Sc", 0.8729, 0.4585, 0.9037], ["O", 0.5078, 0.2508, 0.9338], ["Ti", 0.1431, 0.2954, 0.8847], ["Sc", 0.5799, 0.5074, 0.7543], ["O", 0.1914, 0.8903, 0.6448], ["O", 0.4319, 0.4574, 0.7883], ["O", 0.5149, 0.2974, 0.5979], ["Ti", 0.962, 0.4781, 0.7373], ["Ti", 0.1096, 0.2692, 0.7713], ["O", 0.9029, 0.9774, 0.4964], ["Sc", 0.3615, 0.2918, 0.8115], ["O", 0.6501, 0.1514, 0.9856], ["O", 0.1307, 0.6691, 0.97], ["Ti", 0.1359, 0.6762, 0.5218], ["O", 0.3746, 0.4736, 0.5997], ["Sc", 0.8661, 0.6207, 0.5374], ["O", 0.602, 0.3553, 0.6718], ["Sc", 0.7242, 0.1971, 0.9274], ["Ti", 0.1445, 0.1558, 0.6028], ["Ti", 0.1678, 0.7492, 0.6748], ["O", 0.6975, 0.4356, 0.8077], ["O", 0.9015, 0.9264, 0.5841], ["O", 0.407, 0.1242, 0.8103], ["O", 0.0178, 0.4037, 0.876], ["Ti", 0.531, 0.9593, 0.5607], ["O", 0.2771, 0.2981, 0.7507], ["O", 0.7661, 0.5901, 0.6477], ["Sc", 0.2829, 0.1855, 0.7005], ["O", 0.3186, 0.2615, 0.8744], ["Sc", 0.7694, 0.6564, 0.7084], ["O", 0.4463, 0.015, 0.5106], ["O", 0.5304, 0.2776, 0.8427], ["O", 0.434, 0.8632, 0.6654], ["O", 0.0585, 0.6426, 0.8874], ["Sc", 0.3995, 0.1649, 0.6125], ["O", 0.1034, 0.1637, 0.7163], ["O", 0.2456, 0.113, 0.6437], ["O", 0.9591, 0.3037, 0.7519], ["O", 0.446, 0.7861, 0.9588], ["O", 0.778, 0.8501, 0.88], ["O", 0.8665, 0.3945, 0.4733], ["Sc", 0.5924, 0.7837, 0.7825], ["O", 0.5303, 0.6141, 0.6264], ["O", 0.9611, 0.8406, 0.9518], ["O", 0.6932, 0.2598, 0.5067], ["Ti", 0.4469, 0.984, 0.7043], ["O", 0.5718, 0.9051, 0.8314], ["O", 0.1127, 0.8622, 0.5045], ["O", 0.4911, 0.4918, 0.8789], ["O", 0.2595, 0.2464, 0.576], ["Sc", 0.6456, 0.3551, 0.5555], ["Sc", 0.294, 0.4915, 0.7438], ["O", 0.1124, 0.1259, 0.7985], ["O", 0.2544, 0.5212, 0.8749], ["O", 0.0869, 0.0973, 0.9807], ["Sc", 0.6488, 0.1989, 0.6403], ["Ti", 0.4589, 0.4128, 0.6469], ["O", 0.3064, 0.6968, 0.636], ["Ti", 0.9586, 0.2444, 0.6881], ["O", 0.1147, 0.8177, 0.7274], ["O", 0.4048, 0.7587, 0.7979], ["Sc", 0.0569, 0.8519, 0.595], ["O", 0.1667, 0.3488, 0.8197], ["O", 0.2176, 0.9191, 0.7977], ["O", 0.7226, 0.5206, 0.5622], ["Ti", 0.6793, 0.6316, 0.6015], ["Sc", 0.096, 0.5327, 0.8341], ["O", 0.1162, 0.4636, 0.7403], ["Ti", 0.3733, 0.8828, 0.9196], ["O", 0.824, 0.7493, 0.4957]]}, "structure_after_r2scan": {"lattice_angstrom": [[11.361, 0.0, 0.0], [0.0, 11.361, 0.0], [0.0, 0.0, 31.411]], "sites_fractional": [["Ge", 0.046, 0.9607, 0.4674], ["Ge", 0.2248, 0.2081, 0.4519], ["Ge", 0.9845, 0.4774, 0.4513], ["Ge", 0.2646, 0.7511, 0.4337], ["Ge", 0.4623, 0.9591, 0.4542], ["Ge", 0.7757, 0.2674, 0.4569], ["Ge", 0.5286, 0.4988, 0.4613], ["Ge", 0.7334, 0.7123, 0.4491], ["Ge", 0.1186, 0.356, 0.4079], ["Ge", 0.3747, 0.114, 0.408], ["Ge", 0.1202, 0.8733, 0.4005], ["Ge", 0.3946, 0.6049, 0.4072], ["Ge", 0.6302, 0.3639, 0.4101], ["Ge", 0.8974, 0.1124, 0.4179], ["Ge", 0.6261, 0.8696, 0.4116], ["Ge", 0.8755, 0.6122, 0.4039], ["Ge", 0.9884, 0.2412, 0.362], ["Ge", 0.2486, 0.0015, 0.3597], ["Ge", 0.9933, 0.7448, 0.3598], ["Ge", 0.2493, 0.4921, 0.3642], ["Ge", 0.499, 0.2476, 0.3633], ["Ge", 0.756, 0.0065, 0.3669], ["Ge", 0.5037, 0.7469, 0.3623], ["Ge", 0.7436, 0.4924, 0.3608], ["Ge", 0.125, 0.125, 0.3165], ["Ge", 0.375, 0.375, 0.3165], ["Ge", 0.125, 0.625, 0.3165], ["Ge", 0.375, 0.875, 0.3165], ["Ge", 0.625, 0.125, 0.3165], ["Ge", 0.875, 0.375, 0.3165], ["Ge", 0.625, 0.625, 0.3165], ["Ge", 0.875, 0.875, 0.3165], ["Ge", 0.0, 0.0, 0.2713], ["Ge", 0.25, 0.25, 0.2713], ["Ge", 0.0, 0.5, 0.2713], ["Ge", 0.25, 0.75, 0.2713], ["Ge", 0.5, 0.0, 0.2713], ["Ge", 0.75, 0.25, 0.2713], ["Ge", 0.5, 0.5, 0.2713], ["Ge", 0.75, 0.75, 0.2713], ["Ge", 0.125, 0.375, 0.2261], ["Ge", 0.375, 0.125, 0.2261], ["Ge", 0.125, 0.875, 0.2261], ["Ge", 0.375, 0.625, 0.2261], ["Ge", 0.625, 0.375, 0.2261], ["Ge", 0.875, 0.125, 0.2261], ["Ge", 0.625, 0.875, 0.2261], ["Ge", 0.875, 0.625, 0.2261], ["Ge", 0.0, 0.25, 0.1808], ["Ge", 0.25, 0.0, 0.1808], ["Ge", 0.0, 0.75, 0.1808], ["Ge", 0.25, 0.5, 0.1808], ["Ge", 0.5, 0.25, 0.1808], ["Ge", 0.75, 0.0, 0.1808], ["Ge", 0.5, 0.75, 0.1808], ["Ge", 0.75, 0.5, 0.1808], ["Ge", 0.125, 0.125, 0.1356], ["Ge", 0.375, 0.375, 0.1356], ["Ge", 0.125, 0.625, 0.1356], ["Ge", 0.375, 0.875, 0.1356], ["Ge", 0.625, 0.125, 0.1356], ["Ge", 0.875, 0.375, 0.1356], ["Ge", 0.625, 0.625, 0.1356], ["Ge", 0.875, 0.875, 0.1356], ["Ge", 0.0001, 0.999, 0.0918], ["Ge", 0.2481, 0.2527, 0.0873], ["Ge", 0.9998, 0.4999, 0.0883], ["Ge", 0.2509, 0.7506, 0.0913], ["Ge", 0.4993, 0.0006, 0.0875], ["Ge", 0.7449, 0.2576, 0.0898], ["Ge", 0.5071, 0.4936, 0.0901], ["Ge", 0.7513, 0.7567, 0.0901], ["Ge", 0.1241, 0.3798, 0.0385], ["Ge", 0.3764, 0.1291, 0.0402], ["Ge", 0.1231, 0.8729, 0.0468], ["Ge", 0.3823, 0.6257, 0.0501], ["Ge", 0.6295, 0.3788, 0.0375], ["Ge", 0.8805, 0.1358, 0.0505], ["Ge", 0.6318, 0.8804, 0.0412], ["Ge", 0.8783, 0.6355, 0.0455], ["Ge", 0.9958, 0.2421, 0.9966], ["Ge", 0.2131, 0.0242, 0.0027], ["Ge", 0.022, 0.7372, 0.998], ["Ge", 0.2859, 0.4886, 0.0029], ["Ge", 0.4994, 0.2504, 0.9918], ["Ge", 0.7551, 0.0319, 0.0016], ["Ge", 0.5135, 0.7339, 0.0035], ["Ge", 0.7347, 0.5462, 0.9981], ["Sc", 0.9209, 0.7545, 0.8949], ["O", 0.6325, 0.6129, 0.4746], ["O", 0.2919, 0.656, 0.7161], ["O", 0.0256, 0.2037, 0.6325], ["O", 0.3449, 0.8541, 0.4685], ["Ti", 0.1974, 0.6258, 0.9162], ["O", 0.7447, 0.3025, 0.6045], ["O", 0.3646, 0.993, 0.5817], ["O", 0.4455, 0.491, 0.6988], ["O", 0.6792, 0.9299, 0.5345], ["O", 0.3525, 0.2978, 0.6597], ["Sc", 0.3982, 0.9338, 0.8078], ["Sc", 0.448, 0.666, 0.6804], ["O", 0.5948, 0.6005, 0.8036], ["O", 0.5149, 0.9112, 0.7511], ["O", 0.0152, 0.5443, 0.5023], ["O", 0.4777, 0.1077, 0.6762], ["O", 0.1875, 0.3292, 0.9321], ["Sc", 0.2318, 0.728, 0.7741], ["O", 0.1293, 0.0115, 0.5699], ["Ti", 0.7861, 0.5564, 0.8097], ["O", 0.7526, 0.4831, 0.726], ["O", 0.0857, 0.1212, 0.89], ["O", 0.2482, 0.5597, 0.7945], ["O", 0.2771, 0.7538, 0.8969], ["O", 0.4919, 0.4464, 0.5142], ["O", 0.9082, 0.2792, 0.9513], ["Sc", 0.0127, 0.9949, 0.9327], ["O", 0.5916, 0.671, 0.7223], ["O", 0.4796, 0.8022, 0.5774], ["Sc", 0.3783, 0.6336, 0.5795], ["Ti", 0.8299, 0.8767, 0.538], ["O", 0.2803, 0.3037, 0.4897], ["O", 0.942, 0.6344, 0.7187], ["Ti", 0.3351, 0.859, 0.6136], ["O", 0.2997, 0.0047, 0.7236], ["O", 0.9576, 0.9093, 0.7641], ["O", 0.0215, 0.8972, 0.8788], ["O", 0.9342, 0.5016, 0.792], ["O", 0.3849, 0.3702, 0.9871], ["O", 0.7296, 0.34, 0.8966], ["Sc", 0.3586, 0.3849, 0.9184], ["O", 0.5004, 0.9555, 0.9132], ["O", 0.0087, 0.704, 0.5547], ["O", 0.615, 0.6353, 0.9787], ["Ti", 0.9647, 0.7538, 0.7633], ["Sc", 0.403, 0.5704, 0.8297], ["O", 0.9421, 0.3941, 0.6773], ["Sc", 0.7704, 0.3984, 0.6597], ["O", 0.8077, 0.2009, 0.6778], ["O", 0.1642, 0.0746, 0.4804], ["O", 0.1688, 0.6543, 0.4617], ["Sc", 0.4543, 0.1239, 0.88], ["O", 0.7699, 0.7312, 0.574], ["Sc", 0.3257, 0.3905, 0.5404], ["O", 0.3093, 0.5411, 0.9501], ["O", 0.6692, 0.084, 0.8828], ["Sc", 0.1168, 0.9778, 0.7474], ["O", 0.056, 0.7054, 0.641], ["O", 0.2246, 0.9577, 0.9508], ["Ti", 0.6409, 0.9263, 0.8821], ["O", 0.8303, 0.5391, 0.9545], ["Sc", 0.1457, 0.9907, 0.8477], ["O", 0.3186, 0.9782, 0.8706], ["Ti", 0.6141, 0.3788, 0.8566], ["O", 0.2454, 0.793, 0.5651], ["O", 0.8214, 0.5784, 0.8634], ["Sc", 0.2565, 0.9529, 0.5261], ["O", 0.7922, 0.7086, 0.7759], ["O", 0.8418, 0.0363, 0.952], ["O", 0.0634, 0.6994, 0.8031], ["O", 0.2555, 0.5659, 0.5371], ["O", 0.5737, 0.0639, 0.5984], ["Sc", 0.8787, 0.4358, 0.9083], ["O", 0.4846, 0.2379, 0.9344], ["Ti", 0.1396, 0.2752, 0.8829], ["Sc", 0.5821, 0.4882, 0.7513], ["O", 0.1956, 0.8791, 0.6443], ["O", 0.4337, 0.4324, 0.7844], ["O", 0.5154, 0.2895, 0.5964], ["Ti", 0.9682, 0.4676, 0.7328], ["Ti", 0.1087, 0.2463, 0.7703], ["O", 0.9137, 0.9618, 0.4966], ["Sc", 0.3618, 0.2717, 0.8094], ["O", 0.6561, 0.1441, 0.9817], ["O", 0.1273, 0.646, 0.9737], ["Ti", 0.1378, 0.6692, 0.5181], ["O", 0.3728, 0.4659, 0.5985], ["Sc", 0.8689, 0.6094, 0.5345], ["O", 0.604, 0.3432, 0.67], ["Sc", 0.7461, 0.1816, 0.9275], ["Ti", 0.1462, 0.1481, 0.5993], ["Ti", 0.1734, 0.7361, 0.673], ["O", 0.6973, 0.4142, 0.8072], ["O", 0.9075, 0.9146, 0.5846], ["O", 0.4042, 0.1051, 0.81], ["O", 0.0185, 0.3876, 0.8737], ["Ti", 0.5372, 0.9506, 0.559], ["O", 0.2717, 0.2797, 0.7491], ["O", 0.7657, 0.5791, 0.647], ["Sc", 0.2809, 0.1698, 0.6977], ["O", 0.3146, 0.251, 0.8721], ["Sc", 0.768, 0.6448, 0.7078], ["O", 0.4548, 0.0056, 0.5089], ["O", 0.5326, 0.2544, 0.8429], ["O", 0.4386, 0.8532, 0.6644], ["O", 0.0504, 0.6236, 0.8892], ["Sc", 0.4011, 0.1557, 0.6106], ["O", 0.1005, 0.1434, 0.714], ["O", 0.2455, 0.1029, 0.6403], ["O", 0.9657, 0.2942, 0.7484], ["O", 0.4181, 0.7987, 0.9663], ["O", 0.7614, 0.83, 0.8923], ["O", 0.864, 0.3939, 0.4726], ["Sc", 0.5897, 0.7643, 0.7826], ["O", 0.5333, 0.6052, 0.6233], ["O", 0.9642, 0.8206, 0.9545], ["O", 0.6965, 0.2521, 0.5048], ["Ti", 0.4458, 0.9705, 0.7044], ["O", 0.5716, 0.8849, 0.8322], ["O", 0.1233, 0.8525, 0.5024], ["O", 0.4897, 0.4687, 0.8764], ["O", 0.2639, 0.2375, 0.574], ["Sc", 0.6468, 0.3462, 0.5531], ["Sc", 0.2965, 0.4738, 0.7395], ["O", 0.1063, 0.1036, 0.7967], ["O", 0.2537, 0.5182, 0.8736], ["O", 0.0833, 0.1081, 0.9831], ["Sc", 0.6519, 0.1881, 0.6386], ["Ti", 0.4593, 0.4006, 0.6442], ["O", 0.3117, 0.6886, 0.6348], ["Ti", 0.9609, 0.2316, 0.6854], ["O", 0.1165, 0.7983, 0.7262], ["O", 0.4033, 0.7382, 0.8005], ["Sc", 0.0636, 0.8405, 0.5935], ["O", 0.1623, 0.3298, 0.8177], ["O", 0.2192, 0.9008, 0.7962], ["O", 0.7265, 0.5104, 0.5609], ["Ti", 0.6836, 0.622, 0.5997], ["Sc", 0.0964, 0.5189, 0.8339], ["O", 0.121, 0.4625, 0.7309], ["Ti", 0.3492, 0.8808, 0.9223], ["O", 0.8249, 0.7394, 0.4946]]}, "definitions": "The barrier for holes is the channel's valence edge less the insulator's, and that for electrons is the insulator's conduction edge less the channel's. By our own rule, the glass's valence edge passes over one filled level for every 20 anions, which in oxides usually puts it 0.2 to 0.7 eV under the highest, and with nitrogen can put it further. Its conduction edge passes over up to as many empty levels that are spread over fewer than ten atoms.", "run_times": ["r²SCAN and HSE06 on the channel's crystal in our DFT code (8 atoms): 44 s on 16 vCPUs (Intel Xeon).", "melt, quench and vibrations of the glass with PET-MAD, 6 runs (108 atoms): 1,281 to 2,616 s each on 4 vCPUs (AMD EPYC, Intel Xeon).", "r²SCAN relaxation of the glass in our DFT code, 6 runs (108 atoms): 129 to 663 s each on 16 vCPUs (AMD EPYC, Intel Xeon).", "levels of the glass in our DFT code, once with HSE06 and twice with dielectric-dependent PBE0, 6 runs (108 atoms): 391 to 522 s each on 16 vCPUs (AMD EPYC, Intel Xeon).", "melt and quench of the insulator on the channel with PET-MAD, 10 runs (231 atoms): 575 to 1,794 s each on 16 vCPUs (AMD EPYC, Intel Xeon).", "r²SCAN relaxation of the stack in our DFT code, 10 runs (231 atoms): 480 to 847 s each on 16 vCPUs (Intel Xeon)."]}